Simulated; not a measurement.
{"formula": "EuPd", "space_group": "Cmcm", "property": "magnetic ground state among collinear orders", "method": {"name": "r²SCAN", "program": "dft", "known_error": "On compounds whose moments are Eu's in our tests, it told rightly whether a magnet has a net moment or is an antiferromagnet in 40 of 65, gave a net moment to 25 of the 51 antiferromagnets, and gave moments to all 6 that have no magnetic order. Its competing phases and elements may have used one too. Put on one zero, their energies agreed within 0.13 meV per atom in nine of ten, but about one magnetic run in fifty ended in another state."}, "notes": ["The moments are spins alone, and a site's is that within a sphere whose radius is about 0.4 of its atom's shortest bond.", "r²SCAN puts Eu's filled 4f levels too high, which narrows the gap of a compound of divalent Eu or closes it, and its volume can be 5% too small.", "r²SCAN can choose the wrong magnetic order in a metal."], "caution": "Some of these results are doubtful; see the notes after them.", "structure": {"cell": {"a": 4.039, "b": 11.107, "c": 4.429}, "sites": [["Eu", "4c", 0, 0.1398, 0.25], ["Pd", "4c", 0, 0.4213, 0.25]], "relaxed_in": "r²SCAN", "starting_structure": "a calculated one from the Materials Project"}, "values": {"magnetic_order": "antiferromagnetic", "kind_of_order_is_decided_in_this_method": false, "net_moment_μB_per_formula_unit": 0.0, "site_moments_μB": {"Eu": [6.79, -6.79], "Pd": [0.04, -0.04]}, "list_of_orders": [{"order": "the ground state's order (spins opposed in all of the Eu–Eu pairs at 3.80 Å, none at 3.87 Å and all at 5.90 Å)", "energy_meV_per_magnetic_atom": -1.1}, {"order": "parallel spins", "energy_meV_per_magnetic_atom": 0}, {"order": "spins opposed in half of the Eu–Eu pairs at 3.80 Å, half at 3.87 Å and none at 5.90 Å", "energy_meV_per_magnetic_atom": 2.1}, {"order": "spins opposed in none of the Eu–Eu pairs at 3.80 Å, half at 3.87 Å and half at 5.90 Å", "energy_meV_per_magnetic_atom": 6.1}]}, "ground_state": {"method": "r²SCAN", "program": "dft", "energy_above_hull_meV_per_atom": 0}, "notes_on_the_results": {"notes": ["By their coarse meshes of k-points, the list's energies can be several meV off.", "The magnetic order is undecided, since the lowest states are too close to rank with confidence. One of them has a net moment of 7.0 μB per formula unit, and the values are for another. Spins are opposed in all of the Eu–Eu pairs at 3.81 Å and in none at 3.87 Å. The spins form (010) layers 2.5 to 3.1 Å apart, two up and two down.", "This is the lowest state found from ten collinear starts. The list's distances and energies, per Eu, are from rougher runs with fewer k-points, on the structure relaxed from parallel spins. With the two compared states relaxed and with the full k-points, this state lies 0.3 meV per Eu below parallel spins. The list leaves out further states, from +7.9 up."]}}